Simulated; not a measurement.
{"formula": "CaAlB3O7", "space_group": "Cmme", "property": "refractive index and optical absorption", "method": {"name": "r²SCAN by independent particles, moved to HSE06's gap, without excitons, local fields, phonons or spin–orbit coupling", "program": "dft", "known_error": "In our tests on 54 crystals with direct gaps over 1.2 eV, it missed the refractive index measured below the gap by 3% on average, while Abbe numbers were about a quarter too high, and absorption near the edge was often only half the measured."}, "notes": ["The onsets share the error of HSE06's gap. In our tests on 19 crystals other than halides to which it gave over 6 eV, HSE06 missed the measured gap, mostly an edge of absorption, by 0.65 eV on average, and was usually too narrow.", "The remaining notes are on the crystal's structure and ground state.", "The gap in r²SCAN is typically 20 to 30% too narrow, by our tests."], "values": {"refractive_index_at_long_wavelengths": 1.69, "electronic_permittivity": 2.87, "refractive_index_at_589_nm": 1.7, "birefringence_at_long_wavelengths": 0.002, "birefringence_at_589_nm": 0.001, "abbe_number": 95, "onset_of_direct_absorption_at_1_per_μm_eV": 7.5, "onset_above_band_gap_eV": 0.25, "onset_of_direct_absorption_at_10_per_μm_eV": 9.41, "direct_absorption_at_589_nm_per_μm": 0, "efficiency_of_an_ideal_solar_cell_0.5_μm_thick_by_direct_absorption_percent": 0.0}, "measured": ["Measured: refractive index 1.717 (johachidolite, at 589 nm, single value)."], "structure": {"cell": {"a": 7.959, "b": 11.717, "c": 4.368}, "sites": [["Ca", "4e", 0.25, 0.25, 0], ["Al", "4c", 0, 0, 0], ["B", "4b", 0.25, 0, 0.5], ["B", "8m", 0, 0.1367, 0.4578], ["O", "4g", 0, 0.25, 0.329], ["O", "8m", 0, 0.1313, 0.7761], ["O", "16o", 0.1466, 0.073, 0.3]], "relaxed_in": "r²SCAN", "starting_structure": "a measured one from the Crystallography Open Database"}, "ground_state": {"method": "r²SCAN", "program": "dft", "energy_above_hull_meV_per_atom": 0, "magnetic_order": "none"}, "notes_on_the_results": {"notes": ["Every transition is moved up by 1.32 eV, which makes the least direct gap 7.26 eV, as in HSE06. That is also its band gap.", "The transition across r²SCAN's least direct gap, at Γ, is weak: its Kane energy 2|p|²/m is 0.45 eV, as a mean over polarisations (1.4 along a, 0.00 along b and 0.00 along c). The first transition at that point whose mean Kane energy is 1 eV or more lies 0.25 eV higher.", "Some polarisation reaches 1 per μm at 7.30 eV, and at 7.87 eV all of them do, a spread of 0.57 eV. By axis, it is first reached at 7.30 eV along a, 7.50 eV along b and 7.87 eV along c.", "Up to 14 eV, the mean ε₂, smoothed, has peaks of 3.0 at 10.3 eV and 2.3 at 11.6 eV."]}, "run_times": {"this_property": ["HSE06 single point with band energies (24 atoms, 45 k-points, bands at 2 k-points): 45 s on 16 vCPUs (Intel Xeon).", "r²SCAN single point with independent-particle optics, 2 runs (24 atoms, 80 k-points): 19 s (1 k-point for the optics, 50 empty bands) and 5.0 min (67 empty bands) on 4 vCPUs.", "Together these used 33 vCPU-minutes."]}}